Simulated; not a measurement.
{"material": "CuAu(101) on Zr-ended SrZrO₃(010) (orthorhombic perovskite structure)", "family": "metal films on oxides and halides", "design": {"metal": "CuAu(101)", "substrate": "SrZrO3(010):Zr"}, "interface": "CuAu(101) on Zr-ended SrZrO₃(010) (orthorhombic perovskite structure)", "metal_structure": "L1₀", "model": "A clean film on a clean face, at 0 K. It is strained to a common cell with at least six of its atoms to a layer, and never to a smaller one or a multiple of that, even where the two lattices match, so it usually meets the face at many different sites. The work of adhesion is the work to part them, or twice the metal's surface energy if that is less. The contact angle follows from it by the Young–Dupré equation.", "method": "r²SCAN+rVV10 with PAW at 450 eV, in the DFT code. The learned potential PET-MAD searched for the face's reconstruction and the film's placing, and DFT relaxed the lowest that it found, with the ceramic's lower half held and the film's outer layers rigid. There is no dipole correction. Each material's crystal and surface energy, and an insulator's band edges, were calculated once beforehand, and aren't among this design's timed runs.", "check_against_measurements": {"summary": "The work of adhesion was compared with published wetting, mostly read at second hand (Harding 1970, Ogino 1973, Li 1992, Gladkikh 2015, and others). Nearly all is of liquid drops, whose works were divided by 0.78, the median ratio of the liquids' measured tensions to the calculated surface energies. On 46 pairs, changes were 0.73 J/m² off, against 0.84 for predicting none, but changes of substrate alone were no better than predicting none, and Fe, Co and Ni on silica came out about 1 J/m² too low. So the least change is supported only for a change of metal. A single contact angle, fitted to all pairs, does better, at 0.60. Pairs that reacted in the laboratory were left out, though some are allowed here, such as Ti on MgO. The angle was not scored, and the height and the barrier are unchecked. Three pairs that were found later, on Y₂O₃ and BaTiO₃, were missed by 0.4 to 0.6 J/m², and leave those figures nearly as they are. Only 16 of the listed crystals were compared, so the rest are unchecked, as are films of Sb, Bi and compounds.", "properties": {"work of adhesion": {"bar": "missed, with an error in a change of 0.73 J/m² where at most 0.45 was allowed, and 73% of signs right where 80% were needed", "least_change_taken_as_resolved": "0.8 J/m²"}}, "failed": {"a work of adhesion's change between two substrates": "an error in a change of 0.68 J/m², against a bar of 0.45 and 0.60 for predicting no change"}}, "warnings": ["This face's ending names its highest atoms, or an ionic crystal's highest cation, which needn't make up its whole outer plane.", "The film is perfectly ordered, and none of its elements is let gather at a face. Its contact angle is only formal."], "work_of_adhesion_J_per_m2": 1.14, "work_to_part_J_per_m2": 1.14, "work_to_part_before_sides_relax_J_per_m2": 1.47, "work_to_part_by_PET_MAD_J_per_m2": 0.66, "given_back_as_sides_relax_J_per_m2": {"film": 0.12, "ceramic": 0.21}, "contact_angle_degrees": 101, "metal_surface_energy_J_per_m2": 1.41, "ceramic_surface_energy_mean_of_both_faces_J_per_m2": 1.45, "first_layer_above_highest_ceramic_atom_angstrom": 2.18, "first_layer_to_nearest_ceramic_atom": {"Au–Sr": {"least_angstrom": 4.78, "mean_angstrom": 5.06, "film_atoms": 8, "film_atoms_near_the_least": 6, "near_means_within_angstrom": 0.35}, "Au–O": {"least_angstrom": 3.15, "mean_angstrom": 3.25, "film_atoms": 8, "film_atoms_near_the_least": 8, "near_means_within_angstrom": 0.35}, "Au–Zr": {"least_angstrom": 2.92, "mean_angstrom": 3.29, "film_atoms": 8, "film_atoms_near_the_least": 6, "near_means_within_angstrom": 0.35}, "Cu–Sr": {"least_angstrom": 4.55, "mean_angstrom": 4.7, "film_atoms": 8, "film_atoms_near_the_least": 8, "near_means_within_angstrom": 0.35}, "Cu–O": {"least_angstrom": 1.99, "mean_angstrom": 2.5, "film_atoms": 8, "film_atoms_near_the_least": 4, "near_means_within_angstrom": 0.35}, "Cu–Zr": {"least_angstrom": 3.0, "mean_angstrom": 3.1, "film_atoms": 8, "film_atoms_near_the_least": 8, "near_means_within_angstrom": 0.35}}, "in_the_top_angstrom_of_a_cell_of_the_bare_face": "4 O and 2 Zr", "area_angstrom2": 100.9, "film_principal_strains": [0.015, -0.037], "angle_as_laid_between_film_shortest_in_plane_bond_and_face_shortest_repeat_degrees": 33.5, "k_mesh": [5, 2, 1], "electron_barrier_with_HSE06_edges_eV": 2.4, "ceramic_HSE06_gap_on_its_mesh_eV": 5.34, "barrier_range_over_the_middle_atoms_eV": 0.41, "barrier_definition": "The bulk's HSE06 conduction edge, lined up on the electrostatic potential at the slab's middle atoms, less the slab's r²SCAN+rVV10 Fermi level. The range is the span of those atoms' line-ups. That span is between single sites of a thin, relaxed slab, and isn't the mean's error. In 173 test designs the innermost atoms alone moved the mean by at most about 0.25 eV.", "bulk_HSE06_and_r2SCAN_edges_seconds_on_16_CPUs": 61, "crystals": ["SrZrO₃ is indexed in Pnma, with a = 5.824 Å, b = 8.187 Å, c = 5.776 Å, as DFT relaxed it. It started from the Crystallography Open Database's entry 1528398, which PET-MAD relaxed first.", "CuAu is indexed in P4/mmm, with a = 2.845 Å, c = 3.533 Å, as DFT relaxed it. It started from the Crystallography Open Database's entry 9004223, which PET-MAD relaxed first."], "structure_relaxed_by_PET_MAD": {"cell_angstrom": [[5.776, 0.0, 0.0], [0.0, 17.473, 0.0], [0.0, 0.0, 26.527]], "elements": ["Sr", "Sr", "Sr", "Sr", "Sr", "Sr", "O", "O", "O", "O", "O", "O", "O", "O", "O", "O", "O", "O", "Zr", "Zr", "Zr", "Zr", "Zr", "Zr", "O", "O", "O", "O", "O", "O", "Sr", "Sr", "Sr", "Sr", "Sr", "Sr", "O", "O", "O", "O", "O", "O", "O", "O", "O", "O", "O", "O", "Zr", "Zr", "Zr", "Zr", "Zr", "Zr", "O", "O", "O", "O", "O", "O", "Cu", "Cu", "Cu", "Cu", "Cu", "Cu", "Cu", "Cu", "Au", "Au", "Au", "Au", "Au", "Au", "Au", "Au", "Cu", "Cu", "Cu", "Cu", "Cu", "Cu", "Cu", "Cu", "Au", "Au", "Au", "Au", "Au", "Au", "Au", "Au", "Cu", "Cu", "Cu", "Cu", "Cu", "Cu", "Cu", "Cu", "Au", "Au", "Au", "Au", "Au", "Au", "Au", "Au", "Cu", "Cu", "Cu", "Cu", "Cu", "Cu", "Cu", "Cu", "Au", "Au", "Au", "Au", "Au", "Au", "Au", "Au"], "positions_angstrom": [[2.988, 0.253, 5.641], [2.988, 6.077, 5.641], [2.988, 11.901, 5.641], [5.677, 3.165, 5.641], [5.677, 8.989, 5.641], [5.677, 14.813, 5.641], [3.299, 2.742, 5.5], [3.299, 8.567, 5.5], [3.299, 14.391, 5.5], [5.365, 5.655, 5.5], [5.365, 11.479, 5.5], [5.365, 17.303, 5.5], [1.693, 4.632, 7.201], [1.693, 10.456, 7.201], [1.693, 16.28, 7.201], [1.195, 1.72, 7.201], [1.195, 7.544, 7.201], [1.195, 13.368, 7.201], [2.882, 2.943, 7.485], [2.882, 8.767, 7.485], [2.882, 14.592, 7.485], [0.006, 0.031, 7.485], [0.006, 5.855, 7.485], [0.006, 11.68, 7.485], [4.122, 1.245, 7.846], [4.122, 7.069, 7.846], [4.122, 12.894, 7.846], [4.542, 4.157, 7.846], [4.542, 9.982, 7.846], [4.542, 15.806, 7.846], [2.965, 5.759, 9.648], [2.892, 11.6, 9.668], [2.898, 17.356, 9.686], [5.77, 2.868, 9.671], [5.764, 8.621, 9.689], [5.7, 14.496, 9.648], [2.496, 3.165, 9.568], [2.511, 8.537, 9.564], [2.437, 14.605, 9.662], [0.378, -0.204, 9.563], [0.45, 5.864, 9.664], [0.394, 11.897, 9.567], [4.379, 4.324, 11.292], [4.342, 10.156, 11.112], [4.345, 15.969, 11.305], [4.316, 1.416, 11.112], [4.319, 7.233, 11.305], [4.284, 13.061, 11.283], [0.004, 17.474, 11.547], [-0.004, 5.792, 11.643], [0.0, 11.591, 11.538], [2.884, 2.852, 11.538], [2.88, 8.737, 11.549], [2.887, 14.528, 11.641], [1.432, 1.454, 11.358], [1.384, 7.371, 12.046], [1.439, 13.033, 12.04], [1.45, 4.299, 12.047], [1.448, 10.184, 11.364], [1.506, 16.111, 12.04], [7.311, 16.711, 14.009], [7.281, 12.476, 14.011], [7.154, 7.971, 14.013], [7.181, 21.215, 14.012], [4.339, 16.802, 14.298], [4.335, 12.394, 14.28], [4.353, 8.066, 14.298], [4.358, 21.13, 14.274], [5.809, 18.93, 14.302], [5.769, 14.601, 14.431], [5.797, 10.253, 14.317], [5.728, 23.328, 14.538], [8.673, 18.99, 14.319], [8.74, 14.592, 14.533], [8.661, 10.194, 14.303], [8.702, 23.337, 14.426], [7.234, 18.942, 16.578], [7.216, 14.573, 16.652], [7.236, 10.205, 16.578], [7.26, 23.309, 16.65], [4.355, 18.94, 16.574], [4.385, 14.577, 16.684], [4.344, 10.203, 16.572], [4.309, 23.312, 16.684], [5.82, 16.763, 16.514], [5.815, 12.365, 16.506], [5.814, 8.026, 16.523], [5.815, 21.102, 16.51], [8.66, 16.764, 16.522], [8.66, 12.365, 16.512], [8.656, 8.027, 16.516], [8.661, 21.1, 16.505], [7.237, 16.497, 18.811], [7.237, 12.129, 18.811], [7.237, 7.761, 18.811], [7.237, 20.866, 18.811], [4.349, 16.497, 18.811], [4.349, 12.129, 18.811], [4.349, 7.761, 18.811], [4.349, 20.866, 18.811], [5.793, 18.681, 18.811], [5.793, 14.313, 18.811], [5.793, 9.945, 18.811], [5.793, 23.05, 18.811], [8.681, 18.681, 18.811], [8.681, 14.313, 18.811], [8.681, 9.945, 18.811], [8.681, 23.05, 18.811], [7.237, 18.216, 21.027], [7.237, 13.848, 21.027], [7.237, 9.479, 21.027], [7.237, 22.584, 21.027], [4.349, 18.216, 21.027], [4.349, 13.848, 21.027], [4.349, 9.479, 21.027], [4.349, 22.584, 21.027], [5.793, 16.032, 21.027], [5.793, 11.664, 21.027], [5.793, 7.295, 21.027], [5.793, 20.4, 21.027], [8.681, 16.032, 21.027], [8.681, 11.664, 21.027], [8.681, 7.295, 21.027], [8.681, 20.4, 21.027]]}, "structure_relaxed_by_DFT": {"cell_angstrom": [[5.776, 0.0, 0.0], [0.0, 17.473, 0.0], [0.0, 0.0, 26.527]], "elements": ["Sr", "Sr", "Sr", "Sr", "Sr", "Sr", "O", "O", "O", "O", "O", "O", "O", "O", "O", "O", "O", "O", "Zr", "Zr", "Zr", "Zr", "Zr", "Zr", "O", "O", "O", "O", "O", "O", "Sr", "Sr", "Sr", "Sr", "Sr", "Sr", "O", "O", "O", "O", "O", "O", "O", "O", "O", "O", "O", "O", "Zr", "Zr", "Zr", "Zr", "Zr", "Zr", "O", "O", "O", "O", "O", "O", "Cu", "Cu", "Cu", "Cu", "Cu", "Cu", "Cu", "Cu", "Au", "Au", "Au", "Au", "Au", "Au", "Au", "Au", "Cu", "Cu", "Cu", "Cu", "Cu", "Cu", "Cu", "Cu", "Au", "Au", "Au", "Au", "Au", "Au", "Au", "Au", "Cu", "Cu", "Cu", "Cu", "Cu", "Cu", "Cu", "Cu", "Au", "Au", "Au", "Au", "Au", "Au", "Au", "Au", "Cu", "Cu", "Cu", "Cu", "Cu", "Cu", "Cu", "Cu", "Au", "Au", "Au", "Au", "Au", "Au", "Au", "Au"], "positions_angstrom": [[2.988, 0.253, 5.641], [2.988, 6.077, 5.641], [2.988, 11.901, 5.641], [5.677, 3.165, 5.641], [5.677, 8.989, 5.641], [5.677, 14.813, 5.641], [3.299, 2.742, 5.5], [3.299, 8.567, 5.5], [3.299, 14.391, 5.5], [5.365, 5.655, 5.5], [5.365, 11.479, 5.5], [5.365, 17.303, 5.5], [1.693, 4.632, 7.201], [1.693, 10.456, 7.201], [1.693, 16.28, 7.201], [1.195, 1.72, 7.201], [1.195, 7.544, 7.201], [1.195, 13.368, 7.201], [2.882, 2.943, 7.485], [2.882, 8.767, 7.485], [2.882, 14.592, 7.485], [0.006, 0.031, 7.485], [0.006, 5.855, 7.485], [0.006, 11.68, 7.485], [4.122, 1.245, 7.846], [4.122, 7.069, 7.846], [4.122, 12.894, 7.846], [4.542, 4.157, 7.846], [4.542, 9.982, 7.846], [4.542, 15.806, 7.846], [2.972, 5.76, 9.637], [2.888, 11.638, 9.659], [2.902, 17.343, 9.656], [5.778, 2.9, 9.658], [5.765, 8.608, 9.655], [5.695, 14.496, 9.635], [2.493, 3.193, 9.562], [2.495, 8.481, 9.553], [2.437, 14.59, 9.665], [0.395, -0.253, 9.553], [0.454, 5.854, 9.666], [0.398, 11.929, 9.562], [4.386, 4.325, 11.323], [4.343, 10.156, 11.074], [4.338, 15.974, 11.312], [4.324, 1.419, 11.074], [4.332, 7.239, 11.315], [4.284, 13.063, 11.321], [0.003, 17.481, 11.506], [0.009, 5.801, 11.637], [-0.001, 11.58, 11.508], [2.892, 2.843, 11.508], [2.888, 8.745, 11.506], [2.885, 14.537, 11.636], [1.44, 1.448, 11.338], [1.396, 7.376, 12.069], [1.44, 13.033, 12.047], [1.456, 4.299, 12.048], [1.45, 10.183, 11.337], [1.5, 16.114, 12.067], [7.345, 16.767, 13.965], [7.309, 12.526, 13.969], [7.116, 8.03, 13.968], [7.152, 21.263, 13.971], [4.306, 16.852, 14.229], [4.301, 12.454, 14.206], [4.381, 8.116, 14.225], [4.385, 21.19, 14.202], [5.805, 18.953, 14.309], [5.769, 14.66, 14.415], [5.789, 10.34, 14.336], [5.73, 23.384, 14.552], [8.674, 19.076, 14.335], [8.733, 14.648, 14.551], [8.658, 10.216, 14.308], [8.694, 23.397, 14.416], [7.232, 19.05, 16.581], [7.2, 14.683, 16.636], [7.234, 10.313, 16.58], [7.265, 23.42, 16.636], [4.351, 19.05, 16.58], [4.395, 14.699, 16.664], [4.338, 10.314, 16.581], [4.294, 23.436, 16.665], [5.81, 16.867, 16.444], [5.801, 12.461, 16.443], [5.811, 8.12, 16.462], [5.811, 21.201, 16.46], [8.653, 16.856, 16.463], [8.653, 12.465, 16.46], [8.655, 8.131, 16.443], [8.664, 21.198, 16.442], [7.233, 16.395, 18.746], [7.233, 12.027, 18.746], [7.233, 7.659, 18.746], [7.233, 20.763, 18.746], [4.345, 16.395, 18.746], [4.345, 12.027, 18.746], [4.345, 7.659, 18.746], [4.345, 20.763, 18.746], [5.789, 18.579, 18.746], [5.789, 14.211, 18.746], [5.789, 9.843, 18.746], [5.789, 22.948, 18.746], [8.677, 18.579, 18.746], [8.677, 14.211, 18.746], [8.677, 9.843, 18.746], [8.677, 22.948, 18.746], [7.233, 18.114, 20.962], [7.233, 13.746, 20.962], [7.233, 9.377, 20.962], [7.233, 22.482, 20.962], [4.345, 18.114, 20.962], [4.345, 13.746, 20.962], [4.345, 9.377, 20.962], [4.345, 22.482, 20.962], [5.789, 15.93, 20.962], [5.789, 11.561, 20.962], [5.789, 7.193, 20.962], [5.789, 20.298, 20.962], [8.677, 15.93, 20.962], [8.677, 11.561, 20.962], [8.677, 7.193, 20.962], [8.677, 20.298, 20.962]]}, "notes_on_the_results": {"warnings": ["The ceramic's top, from which the height is taken, is at its highest O, and 0.23 Å above the bare face's. Of the atoms in its outer 1 Å, 4 of 12 O have risen by 0.21 to 0.23 Å, 2 of 6 Zr have risen by 0.10 Å and 4 of 12 O have sunk by 0.24 to 0.50 Å. The rest have kept their heights within 0.1 Å."]}, "run_times": ["search of a film's placings with PET-MAD (124 atoms): 109 s on 16 vCPUs (AMD EPYC).", "r²SCAN+rVV10 relaxation of a slab, 5 runs (60 to 124 atoms): 100 to 413 s each on 16 vCPUs (AMD EPYC, Intel Xeon).", "r²SCAN+rVV10 levels of a slab (124 atoms): 148 s on 16 vCPUs (AMD EPYC)."]}